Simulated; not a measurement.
{"formula": "Cr2Co5Ir", "space_group": "Amm2", "property": "plasma frequency and Fermi velocity", "method": {"name": "r²SCAN", "program": "The DFT code and BoltzTraP2 26.3.1", "known_error": "In our tests on 28 metals, its plasma frequencies missed the measured ones by 13% in the median and were mostly too high, most of all in the magnets Fe and FeSn, at 1.7 and 2.6 times the measured."}, "notes": ["BoltzTraP2 interpolated the bands from 915 irreducible k-points. The sums over the Fermi surface are at 300 K, without spin–orbit coupling. The plasma frequency is Drude's, unscreened. All electrons are taken to have one mean free path λ, which isn't calculated. Correlations that make electrons heavier are left out.", "These are the figures of the magnetic order that is given, and can change much with that order.", "The remaining notes are on the crystal's structure and ground state.", "r²SCAN puts the magnetic metals Cr, Fe and Co too low in energy beside many of their compounds, so one that has been made can seem unstable, most of all where that element is among its competing phases.", "r²SCAN can give a metal moments that are too large, or that the real one lacks, and can choose the wrong order."], "structure": {"cell": {"a": 4.126, "b": 5.101, "c": 8.888}, "sites": [["Cr", "2a", 0, 0, 0], ["Cr", "2b", 0.5, 0, 0.3344], ["Co", "2a", 0, 0, 0.5063], ["Co", "4d", 0, 0.2499, 0.2437], ["Co", "4e", 0.5, 0.2433, 0.585], ["Ir", "2b", 0.5, 0, 0.8307]], "relaxed_in": "r²SCAN", "starting_structure": "a calculated one from the Open Quantum Materials Database"}, "values": {"plasma_frequency_eV": 3.55, "rms_fermi_velocity_1e5_m_per_s": 3.2, "resistivity_times_mean_free_path_1e-16_ohm_m2": 14.1, "lowest_plasma_frequency_eV": 3.32, "highest_plasma_frequency_eV": 3.88, "resistivity_times_mean_free_path_along_best_axis_1e-16_ohm_m2": 12.4, "resistivity_times_mean_free_path_along_worst_axis_1e-16_ohm_m2": 15.3, "spin_polarisation_of_current_percent": -8}, "ground_state": {"method": "r²SCAN", "program": "dft", "energy_above_hull_meV_per_atom": 111, "magnetic_order": "ferrimagnetic"}, "notes_on_the_results": {"notes": ["The plasma frequency is 3.88 eV along a, 3.44 along c and 3.32 along b, with a root mean square of 3.55.", "The resistivity times λ is 12.4 × 10⁻¹⁶ Ω m² along a, 15.1 along c and 15.3 along b, with a harmonic mean of 14.1.", "The mean plasma frequency is 2.42 eV for the majority spin and 2.61 eV for the minority spin, which add in squares. In these sums the two spins have 0.14 and 0.42 states per eV and atom, with root-mean-square velocities of 4.39 and 2.70 × 10⁵ m/s. With one relaxation time, the current's spin polarisation is 8%, in favour of the minority spin."]}, "run_times": {"this_property": ["r²SCAN single point with band energies, 6 runs (8 atoms, 1,000 k-points, spin-polarised): from 28 s (bands at 138 k-points) to 45 s (bands at 458 k-points) on 16 vCPUs (AMD EPYC), summing to 3.8 min.", "BoltzTraP2, band interpolation and Boltzmann transport, 3 runs (8 atoms, 16 bands): from 15 s (360 irreducible k-points) to 17 s (138 irreducible k-points) on 4 vCPUs (Intel Xeon), summing to 47 s.", "Together these used 64 vCPU-minutes."]}}